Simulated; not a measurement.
{"formula": "RbCaYCl6", "space_group": "P-31c", "property": "effective masses", "method": {"name": "r²SCAN+rVV10 without spin–orbit coupling or phonons, as the bare bands' conductivity masses, averaged over each edge's carriers at 300 K", "program": "The DFT code and BoltzTraP2 26.3.1"}, "notes": ["A carrier's mass is the harmonic mean over directions.", "The distance to the next band is the least at one k-point, among the states within 0.1 eV of the edge.", "Coordinates of k are in the reciprocal axes of the conventional cell.", "The remaining notes are on the crystal's structure and ground state.", "The gap of a halide in r²SCAN+rVV10 is typically 25 to 35% too narrow, by our tests."], "caution": "Some of these results are doubtful; see the notes after them.", "values": {"electron_mass_mₑ": 7.2, "electron_masses_by_direction_mₑ": {"in the ab plane": 5.4, "along c": 20}, "electron_density_of_states_mass_mₑ": 13, "effective_density_of_conduction_states_at_300_K_per_cm3": 1.1e+21, "conduction_bottom_at": "M", "distance_to_the_next_conduction_band_eV": 0.0, "hole_mass_mₑ": 7.9, "hole_masses_by_direction_mₑ": {"in the ab plane": 13, "along c": 4.3}, "hole_density_of_states_mass_mₑ": 14, "effective_density_of_valence_states_at_300_K_per_cm3": 1.3e+21, "valence_top_at": "near k = (0.33, 0, 0)", "distance_to_the_next_valence_band_eV": 0.0}, "structure": {"cell": {"a": 7.05, "c": 13.527}, "sites": [["Rb", "2b", 0, 0, 0], ["Ca", "2c", "1/3", "2/3", 0.25], ["Y", "2d", "2/3", "1/3", 0.25], ["Cl", "12i", 0.0091, 0.3808, 0.6378]], "relaxed_in": "r²SCAN+rVV10", "starting_structure": "a calculated one from the Alexandria database"}, "ground_state": {"method": "r²SCAN+rVV10", "program": "dft", "energy_above_hull_meV_per_atom": 25, "magnetic_order": "none"}, "notes_on_the_results": {"on_the_method": {"known_error": "We have no test on bands as narrow as its electrons' and holes', whose masses depend strongly on the functional, and whose real carriers often hop as small polarons."}}, "run_times": {"this_property": ["r²SCAN+rVV10 single point with band energies, 5 runs (18 atoms, 32 k-points): from 8 s (bands at 17 k-points) to 41 s (bands at 320 k-points) on 16 vCPUs (Intel Xeon), summing to 2.3 min.", "r²SCAN+rVV10 single point with band energies, 2 runs (18 atoms, 32 k-points): 5 s (bands at 3 k-points) and 7 s (bands at 1 k-point) on 4 vCPUs (AMD EPYC).", "BoltzTraP2, band interpolation and Boltzmann transport (18 atoms, 20 bands, 166 irreducible k-points): 10 s on 4 vCPUs (AMD EPYC).", "Together these used 39 vCPU-minutes."]}}